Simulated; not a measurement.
{"formula": "KV3O8", "space_group": "P2_1/m", "property": "lattice thermal conductivity", "of": {"temperature_K": 300}, "method": {"name": "the phonons' Boltzmann equation with three-phonon, four-phonon and isotope scattering, and wave-like tunnelling between branches, on forces from r²SCAN", "program": "The DFT code, phono3py 4.13 and FourPhonon 1.3, with our own scripts for the force constants", "known_error": "In our test of r²SCAN near 300 K on 44 crystals that are bonded in three dimensions, it lay typically 13% above single crystals' measured values and 50% above polycrystals', and one in ten was off by a factor of 2."}, "notes": ["The crystal is taken as perfectly ordered, and any mixing of its elements on one kind of site, as in a solid solution, would usually lower the conductivity, and greatly if their masses differ widely.", "The conductivity is a mean over directions, for the perfect lattice as it is at 0 K, whether or not that survives to this temperature.", "The force constants were fitted to the forces in 70 randomly displaced supercells, with Born charges found by perturbation theory with r²SCAN.", "The strongest bonds set the cubic forces' share, which says little of a loosely held atom.", "The carriers' medians are weighted by the heat that each mode carries, and that of the free path needn't be the product of the other two. These medians follow whichever modes still carry the heat, so more scattering can raise them.", "The carriers' speed along a direction is only its part that way, and the figures that name no direction are of the mean.", "Branches are counted from the lowest at each wavevector.", "The phonons' mesh has 225 wavevectors, and a listed mode's share of the heat is that of all its equivalent wavevectors together. The modes nearest Γ also stand for the longer waves that the mesh misses, so their shares, and those of the lowest frequencies, depend on the mesh.", "Tunnelling between branches is in the conductivity, and is left out of the shares of the heat and of the medians.", "An element's sites are numbered in the order in which the structure lists them.", "Wavevectors q are in the reciprocal axes of the conventional cell.", "The remaining notes are on the crystal's structure and ground state.", "In our tests on thirteen oxides of pentavalent V, the gap in r²SCAN was from 13% narrower than the measured one to 30% wider, and more often wider."], "caution": "Some of these results are doubtful; see the notes after them.", "structure": {"cell": {"a": 5.001, "b": 8.396, "c": 7.702, "beta": 98.37}, "sites": [["K", "2e", 0.0387, 0.25, 0.4395], ["V", "2e", 0.0735, 0.25, 0.9268], ["V", "4f", 0.4463, 0.5543, 0.1879], ["O", "2e", 0.4068, 0.25, 0.739], ["O", "2e", 0.8901, 0.25, 0.0789], ["O", "4f", 0.1226, 0.6003, 0.2319], ["O", "4f", 0.3179, 0.0877, 0.9942], ["O", "4f", 0.4205, 0.5652, 0.6638]], "relaxed_in": "r²SCAN", "starting_structure": "a calculated one from the Materials Project"}, "values": {"conductivity_W_per_m_K": 1.7, "conductivity_by_axis_W_per_m_K": {"a": 2.6, "b": 1.7, "c": 0.81}, "isotopically_pure_conductivity_W_per_m_K": 1.7, "conductivity_in_100_nm_grains_W_per_m_K": 1.5, "conductivity_by_axis_within_one_100_nm_grain_W_per_m_K": {"a": 2.0, "b": 1.6, "c": 0.73}, "frequency_below_which_heat_is_carried_in_100_nm_grains_cm-1": {"50%": 53, "90%": 408}, "percent_of_heat_by_the_lowest_three_branches_in_100_nm_grains": 54, "lattice_thermal_diffusivity_mm2_per_s": 0.76, "isochoric_heat_capacity_MJ_per_m3_K": 2.27, "heat_carriers": {"median_free_path_nm": 9.6, "median_speed_km_per_s": 2.7, "median_lifetime_ps": 3.5, "percent_of_heat_capacity_that_carries_half_the_heat": 0.74}, "heat_carriers_along_the_best_direction": {"median_speed_km_per_s": 2.5, "median_lifetime_ps": 5.4, "percent_of_heat_capacity_that_carries_half_the_heat": 0.22}, "heat_carriers_along_the_worst_direction": {"median_speed_km_per_s": 1.6, "median_lifetime_ps": 4.3, "percent_of_heat_capacity_that_carries_half_the_heat": 0.35}, "frequency_below_which_heat_is_carried_cm-1": {"50%": 40, "90%": 352}, "percent_of_heat_by_frequency_cm-1": {"0 to 100": 69, "100 to 200": 9, "200 to 300": 7, "300 to 400": 6, "400 to 500": 2, "500 to 600": 3, "over 600": 4}, "percent_of_heat_by_branch": {"1": 31, "2": 17, "3": 15, "4": 3, "5": 1, "6": 1, "7 to 72": 33}, "modes_that_carry_the_most_heat": [{"branch": 1, "at": "q = (0, 0, 1/5)", "equivalent_wavevectors": 2, "frequency_cm-1": 4, "speed_km_per_s": 7.5, "lifetime_ps": 14, "percent_of_heat": 14.2}, {"branch": 3, "at": "q = (1/9, 0, 0)", "equivalent_wavevectors": 2, "frequency_cm-1": 40, "speed_km_per_s": 4.8, "lifetime_ps": 9.4, "percent_of_heat": 3.3}, {"branch": 2, "at": "q = (1/9, 1/5, 0)", "equivalent_wavevectors": 4, "frequency_cm-1": 31, "speed_km_per_s": 2.7, "lifetime_ps": 15, "percent_of_heat": 2.9}, {"branch": 3, "at": "q = (0, 0, 1/5)", "equivalent_wavevectors": 2, "frequency_cm-1": 37, "speed_km_per_s": 4.1, "lifetime_ps": 7.7, "percent_of_heat": 2.3}, {"branch": 2, "at": "q = (0, 1/5, 0)", "equivalent_wavevectors": 2, "frequency_cm-1": 28, "speed_km_per_s": 3.4, "lifetime_ps": 12, "percent_of_heat": 2.3}, {"branch": 2, "at": "q = (1/9, 0, 0)", "equivalent_wavevectors": 2, "frequency_cm-1": 25, "speed_km_per_s": 3.3, "lifetime_ps": 13, "percent_of_heat": 2.1}, {"branch": 3, "at": "q = (0, 1/5, 1/5)", "equivalent_wavevectors": 4, "frequency_cm-1": 40, "speed_km_per_s": 3.5, "lifetime_ps": 5.3, "percent_of_heat": 1.9}, {"branch": 1, "at": "q = (0, 1/5, 1/5)", "equivalent_wavevectors": 4, "frequency_cm-1": 29, "speed_km_per_s": 3.5, "lifetime_ps": 4.7, "percent_of_heat": 1.6}], "heat_capacity_weighted_anharmonic_linewidth_percent_of_frequency": 3.9, "cubic_forces_at_classical_thermal_displacements_percent_of_harmonic": 15, "four_phonon_percent_of_heat_carrying_phonons_scattering": 12, "tunnelling_percent_of_conductivity": 23}, "ground_state": {"method": "r²SCAN", "program": "dft", "energy_above_hull_meV_per_atom": 0, "magnetic_order": "none"}, "notes_on_the_results": {"notes": ["The conductivity would be 13% higher without four-phonon scattering, and 3% lower in the relaxation-time approximation.", "Our own correction for the longest sound waves, which phono3py's mesh samples poorly, gives 14% of the conductivity.", "The grains' walls are taken to scatter every phonon. The conductivity in grains includes 0.40 W/(m K) of tunnelling, which was calculated again with the walls' scattering added to the modes' widths. The values by axis within one grain include tunnelling.", "Tunnelling isn't calculated again for the mean values without four-phonon scattering and with one isotope of each element, but is held at 0.39 W/(m K).", "By the fitted force constants, the lowest optical mode at Γ is 49 cm⁻¹, moving the atoms mostly along b, with 82% of its kinetic energy on K and 11% on O; and the lowest mode of the waves that double the cell, at q = (0, 0, 1/2), is 11 cm⁻¹, moving the atoms mostly along b, with 53% of its kinetic energy on V (35% on V2 and 18% on V1) and 44% on O (12% on O5 and 11% on O4). Under 40 cm⁻¹ the fit can be off by tens of cm⁻¹, and can hide a weak instability. A mode can be low because its atoms are heavy, so these shares needn't show which atom is held most loosely.", "In its harmonic spectrum, by frozen waves, a mode at Γ or on the zone's boundary is too soft, beside the calculation's noise, to be sure of its frequency or that it's real."]}, "run_times": {"this_property": ["Drawing of randomly displaced supercells: 2 s on 4 vCPUs (AMD EPYC).", "r²SCAN single point, 74 runs: from 8 s (72 atoms, 4 k-points) to 50 s (120 atoms, 6 k-points) on 16 vCPUs (Intel Xeon), summing to 23 min.", "r²SCAN DFPT permittivity and Born charges with their ground state (24 atoms, 48 k-points, further k-points of its own for the field's response): 24 s on 16 vCPUs (Intel Xeon).", "phono3py and FourPhonon, phonon Boltzmann transport with three-phonon scattering and randomly sampled four-phonon processes, after a fit of force constants to given forces (24 atoms, 225 three-phonon q-points): 5.8 min on 16 vCPUs (AMD EPYC).", "Together these used 7.7 vCPU-hours."]}}